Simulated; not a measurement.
{"series": "Cd in place of Si at the dislocations of Si", "what_changes": "the dislocation", "about": "These values are gathered from the members' own records, and the series may have further members that aren't given here. A pair of members is compared in the methods that have both. The methods disagree on it if two put it in opposite orders, each by more than any stated margin, and it's otherwise too close to tell if one is within that margin. Signs are counted likewise. A percentage is null where the mean size is within the margin. Agreement between methods doesn't show that they're right.", "quantities": [{"quantity": "the binding energy at the best place found, with the Fermi level at mid-gap unless a note says otherwise, in eV (positive for attraction)", "methods_and_checks": ["Plane-wave PAW DFT, on periodic arrays of dislocations 1 to 4 nm apart. r²SCAN relaxed the structures, and the other methods are single points. This kind of calculation missed its small check against measurements. In Si, r²SCAN binds neutral O 44% and neutral B 90% more strongly than measured, and neutral Au 53% more weakly, though measurements average over sites. A weaker check of sites, mostly against images of nitride alloys, passed with 9 of 10: in eight cases in GaN, AlN and diamond (four from one experiment) r²SCAN puts the solute on the observed side of the core, as its size alone would, and in GaN it picks the dislocation that gathers more Al, but not the one that gathers more Mg. Binding energies in other hosts, and the charge levels, are unchecked."], "members": [{"member": "30° Shockley partial", "note": "Its charge is 0 at the core and −1 in the perfect crystal.", "r²SCAN": 1.16, "HSE06": 1.19, "dielectric-dependent r²SCAN hybrid": 1.16}, {"member": "90° Shockley partial (double period)", "note": "Its charge is 0 at the core and −1 in the perfect crystal.", "r²SCAN": 1.06, "HSE06": 1.11, "dielectric-dependent r²SCAN hybrid": 1.07}, {"member": "90° Shockley partial (single period)", "note": "Its charge is 0 at the core and −1 in the perfect crystal.", "r²SCAN": 1.29, "HSE06": 1.35, "dielectric-dependent r²SCAN hybrid": 1.3}, {"member": "Frank partial of interstitial type", "note": "Its charge is 0 at the core and −1 in the perfect crystal.", "r²SCAN": 2.32, "HSE06": 2.51, "dielectric-dependent r²SCAN hybrid": 2.4}, {"member": "Frank partial of vacancy type", "note": "Its charge is 0 at the core and −1 in the perfect crystal.", "r²SCAN": 2.55, "HSE06": 2.73, "dielectric-dependent r²SCAN hybrid": 2.62}, {"member": "perfect 60° dislocation (glide set)", "note": "Its charge is −1 at the core and −1 in the perfect crystal. In r²SCAN the clean cell would itself take up charge at that Fermi level, so the neutral line isn't the true reference there.", "r²SCAN": 1.49, "HSE06": 1.55, "dielectric-dependent r²SCAN hybrid": 1.53}, {"member": "Lomer edge dislocation", "note": "Its charge is −1 at the core and −1 in the perfect crystal. Its record lists doubts.", "r²SCAN": 1.77, "HSE06": 1.84, "dielectric-dependent r²SCAN hybrid": 1.82}, {"member": "perfect screw dislocation (glide set)", "note": "Its charge is 0 at the core and −1 in the perfect crystal.", "r²SCAN": 1.3, "HSE06": 1.32, "dielectric-dependent r²SCAN hybrid": 1.29}], "agreement": {"margin": 0.03, "all methods": {"on_each_member's_sign": {"agree": 8, "disagree": 0}, "on_each_pair's_order": {"agree": 27, "disagree": 0, "too_close_to_tell": 1}}, "HSE06 against r²SCAN": {"on_each_member's_sign": {"agree": 8, "disagree": 0}, "on_each_pair's_order": {"agree": 27, "disagree": 0, "too_close_to_tell": 1}, "mean_difference": 0.0825, "mean_absolute_difference_as_percent_of_the_mean_size": 5.1, "mean_absolute_difference_in_changes_between_members_as_percent_of_their_mean_size": 11.2}, "dielectric-dependent r²SCAN hybrid against r²SCAN": {"on_each_member's_sign": {"agree": 8, "disagree": 0}, "on_each_pair's_order": {"agree": 27, "disagree": 0, "too_close_to_tell": 1}, "mean_difference": 0.0313, "mean_absolute_difference_as_percent_of_the_mean_size": 2.1, "mean_absolute_difference_in_changes_between_members_as_percent_of_their_mean_size": 6.3}}}]}